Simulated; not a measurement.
{"formula": "Tm3Ir", "space_group": "Pnma", "property": "surface energy and work function", "of": {"face": "(1 0 0)", "termination": "2 Tm, with Ir at 0.46 Å beneath it as cut"}, "method": {"name": "r²SCAN on a slab", "program": "our DFT code", "known_error": "In our r²SCAN tests, work functions were 0.2 eV too low on average and up to 0.7 (37 faces of 16 crystals), and five elements' mean surface energies within 21% of measurement; compounds' are untested."}, "notes": ["The surface stress is rough: in our test on one face of a metal, it went from 0.8 to 1.9 N/m with the mesh and the thickness.", "The cut breaks 28.2 Tm–Tm (3.47 to 3.67 Å) and 10.6 Tm–Ir (2.70 to 2.92 Å) bonds per nm², for the two new faces together.", "The slab is bare and stoichiometric. A learned potential (PET-OMat) chose its cut and starting positions, from which r²SCAN relaxed it. A reconstruction may have been missed, and no other thickness was tried.", "The values leave out spin–orbit coupling.", "The remaining notes are on the crystal's structure and ground state.", "Tm is calculated as trivalent, with its 4f electrons held in the core, so their moment and levels are left out. Its PAW file is pslibrary's, regenerated with an added f projector that was set by agreement with VASP.", "The ground state's values with spin–orbit coupling are our DFT code's without it, plus the changes that VASP finds in r²SCAN, since our DFT code can't add it with our PAW files that hold 4f electrons in the core."], "caution": "Some of these results are doubtful; see the notes after them.", "values": {"surface_energy_J_per_m2": 1.21, "work_function_eV": 2.8, "tensile_surface_stress_averaged_over_directions_N_per_m": 0.9, "outer_atoms_move_out_from_slab_middle_A": {"Tm": -0.32}}, "structure": {"cell": {"a": 7.11, "b": 8.924, "c": 6.347}, "sites": [["Tm", "4c", 0.0357, 0.25, 0.1208], ["Tm", "8d", 0.1754, 0.061, 0.6777], ["Ir", "4c", 0.3889, 0.25, 0.9664]], "relaxed_in": "r²SCAN", "starting_structure": "a calculated one from the Materials Project", "slab": {"atoms": 32, "thickness_A": 14.2, "surface_cell": {"a": 6.35, "b": 8.92, "gamma": 90.0}}}, "ground_state": {"method": "r²SCAN", "program": "our DFT code", "energy_above_hull_meV_per_atom": 0, "magnetic_order_without_4f_moments": "none"}, "notes_on_the_results": {"notes": ["Relaxing moves Ir atoms by up to 1.8 Å, so the values are of a face that has rearranged, and may no longer end as it was cut."]}, "run_times": {"this_property": ["The learned potential PET-OMat, first guess at the structure, which DFT may not use (16 atoms): 8 s on 4 vCPUs (AMD EPYC).", "The learned potential PET-OMat, screening and relaxations of candidate slabs, 3 runs (at most 112 atoms): from 57 s (1 face) to 4.0 min (14 faces) on 16 vCPUs (AMD EPYC), summing to 6.1 min.", "Our DFT code, r²SCAN relaxation in a fixed cell, 4 runs (32 atoms, cell with vacuum): from 85 s (36 k-points, 5 steps) to 3.0 min (30 k-points, 5 steps) on 16 vCPUs (Intel Xeon), summing to 7.5 min.", "Our DFT code, r²SCAN single point, 7 runs: from 28 s (16 atoms, 630 k-points) to 2.4 min (32 atoms, 63 k-points, cell with vacuum) on 16 vCPUs, summing to 10 min.", "Together these used 6.4 vCPU-hours.", "These runs were for 4 cuts of its faces together."]}}